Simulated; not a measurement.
{"formula": "Ag2PdF7", "space_group": "C2/c", "property": "effective masses", "method": {"name": "r²SCAN without spin–orbit coupling or phonons, as the bare bands' conductivity masses, averaged over each edge's carriers at 300 K", "program": "The DFT code and BoltzTraP2 26.3.1"}, "notes": ["A carrier's mass is the harmonic mean over directions.", "The distance to the next band is the least at one k-point, among the states within 0.1 eV of the edge.", "A density-of-states mass is that of one band with both spins which would hold as many carriers.", "The moments are held in their order, which a real crystal may have lost at 300 K. Another order, even of nearly the same energy, can halve or double a heavy mass.", "Coordinates of k are in the reciprocal axes of the conventional cell.", "The remaining notes are on the crystal's structure and ground state.", "r²SCAN can choose the wrong magnetic order, or give one to a crystal that really has none."], "caution": "Some of these results are doubtful; see the notes after them.", "structure": {"cell": {"a": 10.653, "b": 7.364, "c": 9.166, "beta": 121.81}, "sites": [["Ag", "8f", 0.1642, 0.1305, 0.2032], ["Pd", "4e", 0, 0.6798, 0.25], ["F", "4e", 0, 0.1836, 0.25], ["F", "8f", 0.0294, 0.3152, 0.9753], ["F", "8f", 0.1562, 0.1454, 0.8159], ["F", "8f", 0.1572, 0.4945, 0.8162]], "relaxed_in": "r²SCAN", "starting_structure": "a calculated one from the Alexandria database"}, "values": {"electron_mass_mₑ": 4.7, "electron_masses_by_direction_mₑ": {"at 6° from c": 2.2, "along b": 9.2, "at 6° from the normal to the bc plane": 14}, "electron_density_of_states_mass_mₑ": 7.3, "effective_density_of_conduction_states_at_300_K_per_cm3": 5e+20, "conduction_bottom_at": "near k = (0.92, 0.38, −0.5)", "distance_to_the_next_conduction_band_of_its_spin_eV": 0.0, "distance_to_the_conduction_bottom_of_the_other_spin_eV": 0.85, "hole_mass_mₑ": 7.7, "hole_masses_by_direction_mₑ": {"at 5° from c": 3.4, "along b": 17, "at 5° from the normal to the bc plane": 27}, "hole_density_of_states_mass_mₑ": 5.9, "effective_density_of_valence_states_at_300_K_per_cm3": 3.6e+20, "valence_top_at": "Γ", "distance_to_the_next_valence_band_of_its_spin_eV": 0.0, "distance_to_the_valence_top_of_the_other_spin_eV": 0.12}, "ground_state": {"method": "r²SCAN", "program": "dft", "energy_above_hull_meV_per_atom": 63, "magnetic_order": "ferromagnetic", "kind_of_order_is_decided_in_this_method": false}, "notes_on_the_results": {"notes": ["HSE06 puts the valence top near k = (0, 0, 0.33), so the holes' masses may differ from these.", "The gap of these bands, 0.52 eV, is well under HSE06's, 1.21, so their edges may be other states than the real ones, or have other shapes.", "The remaining notes are on the crystal's structure and ground state.", "The magnetic order is undecided, since the lowest states are too close to rank with confidence.", "Where a spin is spread over several atoms, as here, the gap in r²SCAN was typically about half of HSE06's in our tests."], "on_the_method": {"known_error": "We have no test on magnets or on bands as narrow as its electrons' and holes', whose masses depend strongly on the functional, and whose real carriers often hop as small polarons."}}, "run_times": {"this_property": ["r²SCAN single point with band energies, 6 runs (20 atoms, 128 k-points, spin-polarised): from 14 s (bands at 1 k-point) to 83 s (bands at 320 k-points) on 16 vCPUs (AMD EPYC), summing to 4.5 min.", "BoltzTraP2, band interpolation and Boltzmann transport (20 atoms, 6 bands, 327 irreducible k-points): 5 s on 4 vCPUs (AMD EPYC).", "Together these used 72 vCPU-minutes."]}}